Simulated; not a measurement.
{"formula": "Ca2MgIrO6", "space_group": "P2_1/c", "property": "orbital make-up of the electronic states", "method": {"name": "r²SCAN, with Löwdin's projections of the states", "program": "our DFT code", "known_error": "In our tests on 61 crystals, our DFT code and VASP agreed within 0.05 eV on a centre and 1 point on a share nine times in ten, but another choice of orbitals often changes a share by 10 to 60% of itself, and typically moves a centre by 0.1 eV, or by 0.3 for an early metal's d and 0.7 for a metal's p."}, "notes": ["Our DFT code projects the states on free atoms' orbitals, made orthogonal by Löwdin's method, and our own script averages over energy, so counts and shares are approximate.", "A shell's centre is the mean energy of the middle 80% of its filled states, over all its element's atoms, and its marks are the means around their 10% and 90% points. Its count includes its share of the bonds, so a formally empty shell has one too.", "What a shell has below the lowest energy that is counted, as in the 2s bands of N, O and F, is left out, so its count can be short.", "Energies are from the valence-band top, and states are counted down to −12 eV. A shell may have gaps between its marks, so its centre is a mean and needn't be a level. Weight in a distant band can pull a mark far out, and the centre too.", "The shares of the highest filled and the lowest empty state are means over any states that are degenerate with them. Those within 0.3 eV can differ, since a flatter band nearby can outweigh that state.", "The rest of the states lies in shells that aren't named, such as most elements' outer s, or in no orbital, as between the atoms. Most metals' empty p shells aren't projected on, so their neighbours' counts and shares take in part of that weight.", "The empty d shell of Ca is projected on for the shares, and not for the counts.", "The d shell of Ca is wide enough to take in part of the neighbours' states, so its weight in the filled states can be too high.", "These states are calculated without spin–orbit coupling, which would split Ir 5d, and could mix or swap the make-up of the band edges.", "The remaining notes are on the crystal's structure and ground state.", "The ground state's band edges weren't searched for again with spin–orbit coupling, so its gap with that may be too wide. The ground state's two gaps alone don't show whether spin–orbit coupling has inverted the bands.", "The magnetic orders were compared without spin–orbit coupling, which is strong on Ir, and can change which is lowest.", "r²SCAN can choose the wrong magnetic order, or give one to a crystal that really has none."], "caution": "The crystal's structure or ground state is in some doubt; see the notes after the results.", "values": {"filled_shells": {"Ir 5d": {"electrons_per_atom": 6.0, "centre_eV": -5.28, "lower_mark_eV": -6.7, "upper_mark_eV": -0.5}, "O 2p": {"electrons_per_atom": 5.1, "centre_eV": -2.95, "lower_mark_eV": -6.1, "upper_mark_eV": -1.1}}, "shares_within_0.3_eV_of_the_valence_band_top_percent": {"O 2p": 62, "Ir 5d": 33, "Ca 3d": 2, "the rest": 2}, "shares_within_0.3_eV_of_the_conduction_band_bottom_percent": {"Ir 5d": 52, "O 2p": 41, "Ca 3d": 3, "the rest": 4}, "shares_of_the_highest_filled_state_percent": {"O 2p": 63, "Ir 5d": 33, "Ca 3d": 2, "the rest": 2}, "shares_of_the_lowest_empty_state_percent": {"Ir 5d": 55, "O 2p": 37, "Ca 3d": 3, "the rest": 4}}, "structure": {"cell": {"a": 5.384, "b": 5.546, "c": 9.377, "beta": 125.02}, "sites": [["Ca", "4e", 0.2614, 0.0548, 0.7486], ["Mg", "2a", 0, 0, 0], ["Ir", "2d", 0.5, 0, 0.5], ["O", "4e", 0.1688, 0.0263, 0.258], ["O", "4e", 0.2554, 0.6961, 0.0445], ["O", "4e", 0.3565, 0.214, 0.0487]], "relaxed_in": "r²SCAN", "starting_structure": "a calculated one from the Alexandria database"}, "ground_state": {"method": "r²SCAN", "program": "our DFT code", "energy_above_hull_meV_per_atom": 0, "magnetic_order": "antiferromagnetic"}, "notes_on_the_results": {"notes": ["The remaining notes are on the crystal's structure and ground state.", "Without a U, the gap in r²SCAN of a compound with moments on an open d shell can be several times too narrow."]}, "run_times": {"this_property": ["Our DFT code, r²SCAN single point with density of states, 2 runs (40 atoms, 4×4×4 k-mesh, 392-point k-mesh for the density of states, spin-polarised): 6.1 to 6.4 min each on 16 vCPUs (AMD EPYC).", "Of these, the runs added for the analysis of the shells (methods run: r²SCAN) used 98 vCPU-minutes.", "Of these, the runs added for the analysis of the band edges (methods run: r²SCAN) used 1.7 vCPU-hours.", "A calculation may also rest on runs that weren't added for it."]}}